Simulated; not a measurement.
{"formula": "ZrFeAl", "space_group": "Imma", "property": "plasma frequency and Fermi velocity", "method": {"name": "r²SCAN", "program": "The DFT code and BoltzTraP2 26.3.1", "known_error": "In our tests on 28 metals, its plasma frequencies missed the measured ones by 13% in the median and were mostly too high, most of all in the magnets Fe and FeSn, at 1.7 and 2.6 times the measured."}, "notes": ["BoltzTraP2 interpolated the bands from 865 irreducible k-points. The sums over the Fermi surface are at 300 K, without spin–orbit coupling. The plasma frequency is Drude's, unscreened. All electrons are taken to have one mean free path λ, which isn't calculated. Correlations that make electrons heavier are left out.", "These are the figures of the magnetic order that is given, and can change much with that order.", "The remaining notes are on the crystal's structure and ground state.", "r²SCAN puts the magnetic metals Cr, Fe and Co too low in energy beside many of their compounds, so one that has been made can seem unstable, most of all where that element is among its competing phases.", "r²SCAN can give a metal moments that are too large, or that the real one lacks, and can choose the wrong order."], "structure": {"cell": {"a": 5.134, "b": 5.242, "c": 7.215}, "sites": [["Zr", "4e", 0, 0.25, 0.6203], ["Fe", "4c", 0.25, 0.25, 0.25], ["Al", "4a", 0, 0, 0]], "relaxed_in": "r²SCAN", "starting_structure": "a calculated one from the Alexandria database"}, "values": {"plasma_frequency_eV": 3.59, "rms_fermi_velocity_1e5_m_per_s": 3.83, "resistivity_times_mean_free_path_1e-16_ohm_m2": 15.5, "lowest_plasma_frequency_eV": 2.77, "highest_plasma_frequency_eV": 4.07, "resistivity_times_mean_free_path_along_best_axis_1e-16_ohm_m2": 12.5, "resistivity_times_mean_free_path_along_worst_axis_1e-16_ohm_m2": 24.6, "spin_polarisation_of_current_percent": 8}, "ground_state": {"method": "r²SCAN", "program": "dft", "energy_above_hull_meV_per_atom": 6, "magnetic_order": "ferrimagnetic"}, "notes_on_the_results": {"notes": ["The plasma frequency is 4.07 eV along c, 3.81 along b and 2.77 along a, with a root mean square of 3.59.", "The resistivity times λ is 12.5 × 10⁻¹⁶ Ω m² along c, 13.8 along b and 24.6 along a, with a harmonic mean of 15.5.", "The mean plasma frequency is 2.64 eV for the majority spin and 2.44 eV for the minority spin, which add in squares. In these sums the two spins have 0.27 and 0.27 states per eV and atom, with root-mean-square velocities of 3.96 and 3.69 × 10⁵ m/s. With one relaxation time, the current's spin polarisation is 8%, in favour of the majority spin."]}, "run_times": {"this_property": ["r²SCAN single point with band energies, 5 runs (6 atoms, 1,024 k-points, spin-polarised): from 12 s (bands at 125 k-points) to 28 s (bands at 865 k-points) on 16 vCPUs (AMD EPYC), summing to 90 s.", "BoltzTraP2, band interpolation and Boltzmann transport, 3 runs (6 atoms, 9 bands): from 5 s (343 irreducible k-points) to 9 s (865 irreducible k-points) on 4 vCPUs (AMD EPYC), summing to 20 s.", "Together these used 25 vCPU-minutes."]}}